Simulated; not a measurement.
{"formula": "AlNbO4", "space_group": "C2/m", "property": "Seebeck coefficient against doping and temperature", "of": {"carriers": "holes"}, "method": {"name": "Boltzmann equation at a constant relaxation time, on HSE06's bands with spin–orbit coupling, as our own script fitted them to its levels and r²SCAN's", "program": "The DFT code and BoltzTraP2 26.3.1", "known_error": "In our only tests with gaps over 1 eV in r²SCAN, on three oxides and TiCoSb, whose gaps reach 2.2 eV, it fell short of all 14 measured coefficients, typically by a third."}, "notes": ["BoltzTraP2 interpolated the bands from 342 k-points that symmetry leaves distinct, and misses further points near the edges by about 1 meV.", "Each mass is that of one parabolic band with as many holes and the same conductivity or Seebeck coefficient.", "The values without an axis are for grains of all orientations side by side. In so low a symmetry the axes are the conductivity's principal ones, which are found anew at each doping and temperature.", "While one sign of carrier conducts, the coefficient depends on how the relaxation time changes with energy, and not on its length. The second set of values has scattering in proportion to the density of states, which in doped crystals missed measurements by more, nearly always falling short, and sometimes had the wrong sign.", "Doping only moves the Fermi level in the static crystal's bands, which is crude at 10²¹ per cm³. Phonon drag and polarons are left out, and whether the crystal can be so doped or so heated isn't calculated.", "The remaining notes are on the crystal's structure and ground state.", "In a wide-gap oxide of Ti, V, Nb, Ta, Mo or W, the gap in r²SCAN is typically 0 to 15% below the measured edge of absorption, by our tests."], "caution": "Some of these results are doubtful; see the notes after them.", "values": {"net_doping_per_cm3": [1e+18, 1e+19, 1e+20, 1e+21], "seebeck_coefficient_microvolt_per_K": {"300 K": [723, 525, 329, 149], "600 K": [809, 611, 413, 220], "900 K": [855, 657, 459, 263]}, "seebeck_coefficient_with_scattering_by_density_of_states_microvolt_per_K": {"300 K": [649, 452, 258, 97], "600 K": [753, 554, 357, 170], "900 K": [810, 612, 414, 221]}, "seebeck_coefficient_by_axis_microvolt_per_K": {"best conducting": {"300 K": [717, 519, 323, 142], "600 K": [798, 600, 402, 209], "900 K": [845, 646, 448, 253]}, "second": {"300 K": [721, 523, 327, 142], "600 K": [808, 610, 412, 222], "900 K": [863, 665, 467, 273]}, "third": {"300 K": [737, 540, 345, 176], "600 K": [829, 630, 432, 236], "900 K": [860, 662, 463, 264]}}, "conductivity_over_relaxation_time_1e18_per_ohm_m_s": {"300 K": [0.0075, 0.075, 0.74, 6.7], "600 K": [0.0057, 0.057, 0.56, 5.3], "900 K": [0.0046, 0.046, 0.46, 4.4]}, "conductivity_over_relaxation_time_by_axis_1e18_per_ohm_m_s": {"best conducting": {"300 K": [0.0098, 0.098, 0.96, 8.5], "600 K": [0.0069, 0.069, 0.68, 6.3], "900 K": [0.0053, 0.053, 0.53, 5.0]}, "second": {"300 K": [0.0083, 0.083, 0.82, 7.5], "600 K": [0.0061, 0.061, 0.61, 5.7], "900 K": [0.005, 0.05, 0.5, 4.9]}, "third": {"300 K": [0.0045, 0.045, 0.44, 4.2], "600 K": [0.004, 0.04, 0.4, 3.9], "900 K": [0.0035, 0.035, 0.34, 3.3]}}, "fermi_level_below_the_valence_band_top_eV": {"300 K": [-0.15, -0.09, -0.03, 0.04], "600 K": [-0.37, -0.25, -0.13, 0.0], "900 K": [-0.61, -0.43, -0.25, -0.06]}, "conductivity_mass_in_electron_masses": {"300 K": [3.7, 3.7, 3.8, 4.2], "600 K": [5.0, 5.0, 5.0, 5.3], "900 K": [6.1, 6.1, 6.1, 6.4]}, "seebeck_mass_in_electron_masses": {"300 K": [5.9, 5.9, 6.0, 6.0], "600 K": [5.8, 5.8, 5.8, 5.7], "900 K": [5.5, 5.5, 5.5, 5.4]}, "highest_power_factor_over_relaxation_time_1e10_W_per_m_K2_s": {"300 K": 15, "600 K": 26, "900 K": 30}, "doping_at_that_power_factor_per_cm3": {"300 K": 9e+20, "600 K": 1e+21, "900 K": 1e+21}, "seebeck_coefficient_at_that_power_factor_microvolt_per_K": {"300 K": 160, "600 K": 220, "900 K": 263}, "gap_of_these_bands_eV": 5.12}, "structure": {"cell": {"a": 12.135, "b": 3.766, "c": 6.482, "beta": 107.76}, "sites": [["Al", "4i", 0.2021, 0, 0.3235], ["Nb", "4i", 0.1047, 0, 0.7369], ["O", "4i", 0.0572, 0, 0.3624], ["O", "4i", 0.1409, 0, 0.0265], ["O", "4i", 0.2631, 0, 0.6417], ["O", "4i", 0.3576, 0, 0.2965]], "relaxed_in": "r²SCAN", "starting_structure": "a calculated one from the Materials Project"}, "ground_state": {"method": "r²SCAN", "program": "dft", "energy_above_hull_meV_per_atom": 0, "magnetic_order": "none"}, "notes_on_the_results": {"notes": ["The bands are r²SCAN's, corrected by a fit to HSE06's own levels at 53 k-points. Near the edges the fit misses a point that is left out of it by about 3 meV, on average.", "The bands have a gap of 5.12 eV, against a gap of 4.04 eV in r²SCAN with spin–orbit coupling.", "Within 0.3 eV of their top, the valence bands have maxima at a point near k = (0.99, 0.42, −0.5) (2 valleys), at a point near k = (0.36, 0.53, −0.22) (4 valleys, 0.18 eV lower) and at a point near k = (0.99, 0.18, −0.5) (2 valleys, 0.26 eV lower). Here k is in the reciprocal axes of the conventional cell. Valleys with a barrier of under 15 meV between them count as one.", "The highest power factor is sought among the dopings of 10¹⁷ to 10²¹ per cm³ that give the coefficient the carriers' own sign, and leave the Fermi level within 0.5 eV of the gap. At 600 and 900 K it is still rising at one of those limits."]}, "run_times": {"this_property": ["r²SCAN+SOC single point with band energies, 5 runs (12 atoms, 72 k-points): from 13 s (bands at 13 k-points) to 62 s (bands at 142 k-points) on 16 vCPUs (AMD EPYC), summing to 2.6 min.", "Gaussian-process model of a hybrid's correction to the bands, 3 runs: 2 to 3 s each on 4 vCPUs (Intel Xeon), summing to 7 s.", "HSE06+SOC single point with band energies, 2 runs (12 atoms, 36 k-points, light settings): 3.9 min (bands at 22 k-points) and 9.5 min (bands at 18 k-points) on 16 vCPUs (AMD EPYC).", "BoltzTraP2, band interpolation and Boltzmann transport (12 atoms, 12 bands, 342 irreducible k-points): 5 s on 4 vCPUs (Intel Xeon).", "BoltzTraP2, band interpolation and search for valleys (12 atoms, 12 bands, 342 irreducible k-points): 2 s on 4 vCPUs (Intel Xeon).", "Together these used 4.3 vCPU-hours."]}}